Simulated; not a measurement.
{"property": "core-level binding energies and their shifts (XPS)", "surface": "bare WC(0001), ending in W", "species": "The face's own top atoms, with nothing added.", "structure_from": "r²SCAN+rVV10 in our DFT code relaxed it.", "series": ["Core levels of the bare close-packed faces of TiN, TaN and WC, changing the compound"], "slab": "The slab was cut from the bulk crystal, with 7 atomic layers, and W outermost on both sides. The lowest 3 are held at the bulk's places. Here its cell has 48 W and 36 C in all, on 0.88 nm².", "definition": "A binding energy is the energy that takes one electron out of that atom's core shell, with the other electrons relaxed and the nuclei held, as in the main line of an X-ray photoelectron spectrum (XPS). It counts from the Fermi level. For a shift from a gas, the clean face's work function is added. A shift is this line less the other, so that a positive one is a higher binding energy. Its initial-state part is the change in the depth of the shell's Kohn–Sham level without a hole, and its final-state part is the rest, which is negative where the hole is better screened. Satellites, multiplets and vibrations are left out.", "method": "Plane-wave PAW DFT in VASP 6.6.1, in r²SCAN, RPBE and PBEsol, all on that one structure, with a cutoff of 450 eV, real-space projectors, Gaussian smearing of 0.15 eV, a Γ-centred 3×3 mesh, and the Coulomb kernel cut off across the vacuum. The PAW files are W_sv_GW and C. Each energy is the difference of two self-consistent total energies, with and without the hole (ΔSCF). The hole is spherical and has no spin, and the rest of the core is frozen. The runs have no spin. The electron goes to the Fermi level. Our own classical correction, for a charge and its mirror image with the calculated dipole, takes out the repulsion of the hole's periodic images. Charges are Bader's, from critic2, and count the hole's own. They're only a rough guide to a shift, since a hole makes its atom's basin swell, and the border between two atoms of one element moves easily. A bond here is a distance within about 0.4 Å of the sum of two covalent radii.", "scale": "The calculation gives only differences, so each functional is made to match one measured line of each element, which no shift depends on: W 4f7/2 at 31.4 eV from the Fermi level in tungsten (as given by the X-Ray Data Booklet); C 1s at 290.84 eV in CH4 gas (as given by Wang and Chong, 2025).", "known_errors": "Our lab check was on faces of metals, clean and with atoms or small molecules. r²SCAN missed 19 measured shifts of the substrate's own top atoms by 0.07 eV on average, or 20% of their mean size (RPBE by 0.06 eV and PBEsol by 0.06 eV), and by 0.1 at most, and had the right sign in 15 of the 15 of 0.2 eV or more. It missed 34 binding energies by 0.20 eV on average, or 0.05% (RPBE by 0.26 eV and PBEsol by 0.27 eV), and by 0.7 at most. In a change of those from one species or surface to another it missed by 0.29 eV, or 23% of the changes' mean size. That met our own marks. It had no case like this one, with such a species on this sort of substrate, so these values' errors may be larger. The scale of W is set in a metallic crystal, and carries over to other materials less well. On such scales r²SCAN's binding energies of gases were off from measurements by -0.1 to +0.1 eV for Sn, -1.2 to -0.3 eV for Ti, -1.1 to -0.3 eV for Cr, +0.3 to +0.4 eV for Fe and +0.2 to +0.9 eV for Co (at most 0.3%), and no other element was tested. A distance between such a line and another element's has that error too, and shifts between like compounds should be surer. On the molecules by which we chose the PAW files, r²SCAN's shifts differed on average from those of all-electron PySCF, whose whole core relaxes, by 0.07 eV for W (1%; 4 molecules; 0.03 eV in the final-state part alone) and 0.05 eV for C (1%; 10 molecules; 0.03 eV in the final-state part alone). In tests on Al, Cu or Ru, a line moved by 0.02 eV on average and 0.07 at most with the holes twice as far apart, at the same coverage (6 holes, in PBEsol); by 0.01 eV on average and 0.02 at most with a finer k-mesh (6 holes, in PBEsol); by 0.04 eV on average and 0.14 at most with a cutoff of 600 eV and exact projectors (6 holes, in r²SCAN). At the top of a tall species the holes' distance moved one by 0.11 eV. No thicker slab of a metal was tested. A line also depends on its structure: bonds 0.02 Å shorter moved one molecule's Hf 4f by 0.22 eV.", "substrate": {"about": "Its own lines are of a hole in a supercell of 128 atoms of the bulk crystal, at the slab's calculated lattice. The scales' crystals have lattices of their own, so even a pure metal's line can differ a little from the one that sets its scale.", "doubt": "The levels in the clean slab's middle lie 0.4 eV deeper than the bulk's, from the Fermi level in r²SCAN. So the slab is probably too thin, and its lines and shifts may be off by as much.", "binding_energy_eV": {"W 4f7/2": {"r²SCAN": 31.37, "RPBE": 31.37, "PBEsol": 31.34}, "C 1s": {"r²SCAN": 282.53, "RPBE": 282.79, "PBEsol": 283.01}}, "clean_face's_work_function_eV": {"r²SCAN": 5.11, "RPBE": 4.81, "PBEsol": 5.04}}, "lines": [{"line": "W 4f7/2", "atom": "W1", "which_is": "W bonded to 3 C", "atoms_like_it_with_itself": 12, "bond_lengths_ang": {"C": [2.16, 2.16, 2.16]}, "height_over_the_clean_face's_outermost_heavy_atom_ang": 0.0, "binding_energy_eV": {"r²SCAN": 31.3, "RPBE": 31.34, "PBEsol": 31.35}, "shifts": [{"from": "the substrate's own line", "eV": {"r²SCAN": -0.07, "RPBE": -0.03, "PBEsol": 0.01}, "initial-state_part_in_r²SCAN_eV": 0.21, "final-state_part_in_r²SCAN_eV": -0.28}], "in_r²SCAN": {"bader_charge_without_and_with_the_hole_e": [0.7, 0.13], "correction_for_the_hole's_images_already_included_eV": 0.0}}, {"line": "C 1s", "atom": "C2", "which_is": "C bonded to 6 W", "atoms_like_it_with_itself": 12, "bond_lengths_ang": {"W": [2.16, 2.16, 2.16, 2.21, 2.21, 2.21]}, "height_over_the_clean_face's_outermost_heavy_atom_ang": -1.4, "binding_energy_eV": {"r²SCAN": 283.19, "RPBE": 283.45, "PBEsol": 283.67}, "shifts": [{"from": "the substrate's own line", "eV": {"r²SCAN": 0.66, "RPBE": 0.65, "PBEsol": 0.66}, "initial-state_part_in_r²SCAN_eV": 0.67, "final-state_part_in_r²SCAN_eV": -0.01}], "in_r²SCAN": {"bader_charge_without_and_with_the_hole_e": [-1.4, -1.51], "correction_for_the_hole's_images_already_included_eV": 0.0}}, {"line": "W 4f7/2", "atom": "W3", "which_is": "W bonded to 6 C", "atoms_like_it_with_itself": 12, "bond_lengths_ang": {"C": [2.2, 2.2, 2.2, 2.21, 2.21, 2.21]}, "height_over_the_clean_face's_outermost_heavy_atom_ang": -2.8, "binding_energy_eV": {"r²SCAN": 31.75, "RPBE": 31.73, "PBEsol": 31.71}, "shifts": [{"from": "the substrate's own line", "eV": {"r²SCAN": 0.38, "RPBE": 0.36, "PBEsol": 0.37}, "initial-state_part_in_r²SCAN_eV": 0.42, "final-state_part_in_r²SCAN_eV": -0.04}], "in_r²SCAN": {"bader_charge_without_and_with_the_hole_e": [1.42, 0.9], "correction_for_the_hole's_images_already_included_eV": 0.0}}], "agreement_of_the_functionals": {"shifts_whose_sign_they_agree_on": 2, "shifts_whose_sign_they_disagree_on": 0, "other_shifts_within_0.1_eV_of_zero_in_one_or_more": 1, "their_mean_span": "0.03 eV, or 9% of the shifts' mean size"}, "structure": {"about": "In Å, with z along the outward normal. The atoms with lines are numbered, and the slab's nearest atoms follow.", "cell_ang": [[10.071, 0.0, 0.0], [-5.035, 8.721, 0.0], [0.0, 0.0, 19.0]], "atoms": ["W1 0.00 0.00 0.00", "C2 1.68 0.00 -1.36", "W3 0.00 0.00 -2.79", "C -0.84 -1.45 -1.36", "C -0.84 1.45 -1.36", "W 2.52 -1.45 0.00", "W 2.52 1.45 0.00", "C -0.84 -1.45 -4.21", "C -0.84 1.45 -4.21", "C 1.68 0.00 -4.21", "W 2.52 -1.45 -2.79", "W 2.52 1.45 -2.79", "W 0.00 0.00 -5.63", "W -2.52 -1.45 -2.79", "W -2.52 1.45 -2.79", "W 0.00 -2.91 -2.79", "W 0.00 2.91 -2.79", "C 1.68 -2.91 -1.36", "C 1.68 2.91 -1.36", "C 4.20 -1.45 -1.36", "C 4.20 1.45 -1.36", "W -2.52 -1.45 0.00", "W -2.52 1.45 0.00", "W 0.00 -2.91 0.00", "W 0.00 2.91 0.00"]}, "run_times": ["the ground state of a slab in VASP, in PBEsol and then RPBE and then r²SCAN (84 atoms): 2,926 s on 16 vCPUs (Intel Xeon).", "a core hole of a slab in VASP, in PBEsol and then RPBE and then r²SCAN, 3 runs (84 atoms): 2,546 to 3,898 s each on 16 vCPUs (AMD EPYC, Intel Xeon).", "the ground state of a crystal in VASP, in PBEsol and then RPBE and then r²SCAN (128 atoms): 8,202 s on 16 vCPUs (AMD EPYC).", "a core hole of a crystal in VASP, in PBEsol and then RPBE and then r²SCAN, 2 runs (128 atoms): 8,190 to 8,646 s each on 16 vCPUs (AMD EPYC)."]}